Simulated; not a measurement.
{"formula": "MnFe3Rh4", "space_group": "P4/mmm", "property": "Bader charges", "method": {"name": "r²SCAN, with Bader's analysis of the density", "program": "our DFT code", "known_error": "In our tests on over 100 crystals, our DFT code's and VASP's mean charges of an element differed by 0.01 e in the median, and by about 0.3 e at most, in perchlorates, where our DFT code's match a calculation with all the electrons."}, "notes": ["A Bader charge is not an oxidation state: in a salt it's usually smaller, and in an alloy it also counts how the atoms share the space.", "Our own script averages the atoms' charges, and gives any maximum of the density on a bond between two like atoms of a non-metal or metalloid to those atoms.", "Electrons between the atoms, as in an electride, count as an atom's unless the density has a maximum there.", "The remaining notes are on the crystal's structure and ground state.", "r²SCAN can give a metal moments that are too large, or that the real one lacks, and can choose the wrong order."], "caution": "The crystal's structure or ground state is in some doubt; see the notes after the results.", "values": {"mean_charges_e": {"Mn": 0.8, "Fe": 0.69, "Rh": -0.72}, "mean_basin_volumes_Å3": {"Mn": 10.3, "Fe": 10.4, "Rh": 16.9}}, "structure": {"cell": {"a": 4.255, "c": 6.019}, "sites": [["Mn", "1a", 0, 0, 0], ["Fe", "1b", 0, 0, 0.5], ["Fe", "1c", 0.5, 0.5, 0], ["Fe", "1d", 0.5, 0.5, 0.5], ["Rh", "4i", 0, 0.5, 0.2546]], "relaxed_in": "r²SCAN", "starting_structure": "a calculated one from the Alexandria database"}, "ground_state": {"method": "r²SCAN", "program": "our DFT code", "energy_above_hull_meV_per_atom": 0, "magnetic_order": "ferromagnetic"}, "notes_on_the_results": {"notes": ["The remaining notes are on the crystal's structure and ground state.", "The ground state leaves out spin–orbit coupling, which is strong on Rh, and can change or remove the moments, and with them the order and any gap."]}, "run_times": {"this_property": ["Our DFT code, r²SCAN single point with Bader charges (8 atoms, 768 k-points, spin-polarised): 67 s on 4 vCPUs (AMD EPYC)."]}}